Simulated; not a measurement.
{"formula": "Rb2WI2Cl4", "space_group": "I4/mmm", "property": "effective masses", "method": {"name": "r²SCAN+U+rVV10 without spin–orbit coupling or phonons, as the bare bands' conductivity masses, averaged over each edge's carriers at 300 K", "program": "The DFT code and BoltzTraP2 26.3.1", "known_error": "We have no test on magnets, whose masses depend strongly on the functional and the U."}, "notes": ["A carrier's mass is the harmonic mean over directions.", "The distance to the next band is the least at one k-point, among the states within 0.1 eV of the edge.", "Spin–orbit coupling on its heavy atoms can change the masses markedly.", "Spin–orbit coupling splits a degenerate valence top, and can make the holes' density-of-states mass lighter.", "The moments are held in their order, which a real crystal may have lost at 300 K. Another order, even of nearly the same energy, can halve or double a heavy mass.", "Values are capped at 50 mₑ. A heavier mass is only rough, and the interpolation's noise can make it far too light.", "These masses can depend strongly on the U, and with the same U two codes differed by a quarter in one of our tests. Real carriers in such a crystal may hop as small polarons, which are left out.", "The remaining notes are on the crystal's structure and ground state.", "The magnetic orders were compared without spin–orbit coupling, which is strong on W, and can change which is lowest.", "r²SCAN+U+rVV10 can choose the wrong magnetic order, or give one to a crystal that really has none."], "caution": "The crystal's structure or ground state is in some doubt; see the notes after the results.", "values": {"electron_mass_mₑ": 2.8, "electron_masses_by_direction_mₑ": {"in the ab plane": 1.8, "along c": "over 50"}, "electron_density_of_states_mass_mₑ": 3.5, "effective_density_of_conduction_states_at_300_K_per_cm3": 1.7e+20, "distance_to_the_next_conduction_band_of_its_spin_eV": 0.95, "hole_mass_mₑ": 2.1, "hole_masses_by_direction_mₑ": {"in the ab plane": 2.3, "along c": 1.9}, "hole_density_of_states_mass_mₑ": 3.3, "effective_density_of_valence_states_at_300_K_per_cm3": 1.5e+20, "distance_to_the_next_valence_band_of_its_spin_eV": 0.0}, "structure": {"cell": {"a": 7.385, "c": 10.744}, "sites": [["Rb", "4d", 0, 0.5, 0.25], ["W", "2a", 0, 0, 0], ["I", "4e", 0, 0, 0.2604], ["Cl", "8h", 0.2282, 0.2282, 0]], "relaxed_in": "r²SCAN+U+rVV10 (U = 3 eV on W)", "starting_structure": "a calculated one from the Alexandria database"}, "ground_state": {"method": "r²SCAN+U+rVV10", "program": "dft", "energy_above_hull_meV_per_atom": 17, "magnetic_order": "antiferromagnetic"}, "notes_on_the_results": {"notes": ["Electrons: 1.84 mₑ in the ab plane and 76000 along c, with a harmonic mean of 2.76. Their density-of-states mass, with all bands and valleys, is 3.53 mₑ. At the edge's own wavevector, the next band of its spin lies 0.95 eV higher. Among the states within 0.1 eV of the edge, that vertical distance is no smaller.", "Two bands of one spin meet at the valence top, to within 5 meV.", "The magnetic cell is twice as large as the crystal's primitive cell. That folds the bands, so the next band can be the same one, brought from another wavevector.", "The remaining notes are on the crystal's structure and ground state.", "The gap in r²SCAN+U+rVV10 may be too narrow, but a U on Mo or W can also open a gap in a crystal that is really a metal."]}, "run_times": {"this_property": ["r²SCAN+U+rVV10 single point with band energies, 6 runs (18 atoms, 64 k-points, spin-polarised): from 14 s (bands at 18 k-points) to 3.1 min (bands at 320 k-points) on 16 vCPUs, summing to 7.9 min.", "BoltzTraP2, band interpolation and Boltzmann transport (18 atoms, 16 bands, 247 irreducible k-points): 6 s on 4 vCPUs (Intel Xeon).", "Together these used 2.1 vCPU-hours."]}}